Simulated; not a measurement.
{"formula": "Cs2Mn3Se4", "space_group": "Ibam", "property": "band gap", "method": {"name": "HSE06, without phonons or spin–orbit coupling", "program": "dft", "known_error": "In our tests on eight chalcogenides of divalent manganese, HSE06 missed the measured gap by 0.3 eV on average, and was about 1 eV too narrow in the one oxide."}, "notes": ["Excitations within a partly filled d shell can absorb light far below this gap.", "Coordinates of k are in the reciprocal axes of the conventional cell.", "The remaining notes are on the crystal's structure and ground state.", "r²SCAN+rVV10 can choose the wrong magnetic order, or give one to a crystal that really has none."], "values": {"band_gap_eV": 3.29, "gap_type": "indirect", "valence_top_at": "Γ", "conduction_bottom_at": "zone-boundary point k = (0, 0, 1)", "least_direct_gap_eV": 3.36, "least_direct_gap_at": "Γ"}, "structure": {"cell": {"a": 6.028, "b": 11.869, "c": 14.532}, "sites": [["Cs", "8j", 0.2339, 0.3793, 0], ["Mn", "4a", 0, 0, 0.25], ["Mn", "8g", 0, 0.2599, 0.25], ["Se", "16k", 0.2301, 0.1312, 0.1508]], "relaxed_in": "r²SCAN+rVV10", "starting_structure": "a calculated one from the Materials Project"}, "ground_state": {"method": "r²SCAN+rVV10", "program": "dft", "energy_above_hull_meV_per_atom": 0, "band_gap_eV": 2.29, "magnetic_order": "antiferromagnetic"}, "run_times": {"this_property": ["HSE06 single point with band energies (18 atoms, 24 k-points, bands at 1 k-point, spin-polarised): 1.8 min on 32 vCPUs (AMD EPYC)."]}}